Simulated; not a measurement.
{"formula": "BaSiAs3", "space_group": "P1", "property": "band gap", "method": {"name": "HSE06, without phonons or spin–orbit coupling", "program": "dft", "known_error": "In our tests HSE06 closed several narrow gaps, of up to 0.3 eV, and an optical one of 0.75 eV. A zero can also be false where the real crystal has a lower symmetry."}, "values": {"band_gap_eV": 0.0}, "structure": {"cell": {"a": 6.516, "b": 6.737, "c": 7.071, "alpha": 82.54, "beta": 64.52, "gamma": 78.77}, "sites": [["Ba", "1a", 0, 0, 0], ["Ba", "1a", 0.2653, 0.3905, 0.3919], ["Si", "1a", 0.5623, 0.2875, 0.8038], ["Si", "1a", 0.6435, 0.7867, 0.7746], ["As", "1a", 0.2172, 0.5178, 0.8771], ["As", "1a", 0.4182, 0.7632, 0.5869], ["As", "1a", 0.4776, 0.0112, 0.0455], ["As", "1a", 0.7395, 0.4763, 0.9341], ["As", "1a", 0.782, 0.2214, 0.4474], ["As", "1a", 0.9717, 0.8887, 0.5025]], "relaxed_in": "r²SCAN+rVV10", "starting_structure": "a calculated one from the Alexandria database"}, "ground_state": {"method": "r²SCAN+rVV10", "program": "dft", "energy_above_hull_meV_per_atom": 101, "band_gap_eV": 0.0, "magnetic_order": "none"}, "run_times": {"this_property": ["HSE06 single point with band energies (10 atoms, 60 k-points, bands at 10 k-points): 39 s on 16 vCPUs (AMD EPYC)."]}}